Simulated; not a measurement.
{"formula": "BaSiF6", "space_group": "R-3m", "property": "relaxed structure and formation energy", "method": {"name": "r²SCAN", "program": "dft", "known_error": "On oxides and halides in our tests, it missed measured formation enthalpies by 0.07 eV per atom and volumes by 1% on average. Its competing phases and elements may have used any of our builds. Put on one zero, their energies agreed within 0.13 meV per atom in nine of ten, but about one magnetic run in fifty ended in another state."}, "notes": ["A learned potential took the relaxation's first steps, and DFT finished it. No distortion of lower symmetry was looked for, except any that an order of spins or orbitals brings, so the crystal may be unstable against one.", "The hull is built from a list of measured and predicted phases of these elements, in the same method. Most of those were relaxed by a learned potential and then loosely by DFT, which in a few left the potential's cell as it was.", "A crystal with this formula and space group has been made, but this one began from another, predicted structure, and needn't have the same arrangement of atoms.", "The formation energy is relative to bcc Ba, diamond Si and F₂ molecules.", "The gap of a halide in r²SCAN is typically 25 to 35% too narrow, by our tests."], "structure": {"cell": {"a": 5.127, "c": 14.039}, "sites": [["Ba", "3a", 0, 0, 0], ["Si", "3b", 0, 0, 0.5], ["F", "18h", 0.1548, 0.8452, 0.4301]], "relaxed_in": "r²SCAN", "before_relaxation": {"source": "a calculated one from the Alexandria database", "space_group": "R-3m", "cell": {"a": 5.215, "c": 14.327}, "sites": [["Ba", "3a", 0, 0, 0], ["Si", "3b", 0, 0, 0.5], ["F", "18h", 0.1541, 0.8459, 0.4304]]}}, "values": {"formation_energy_eV_per_atom": -3.8, "energy_above_hull_meV_per_atom": 40, "cohesive_energy_eV_per_atom": 5.3, "band_gap_eV": 8.44, "gap_is_direct": false, "least_direct_gap_eV": 8.68, "density_g_per_cm3": 4.36, "volume_Å3_per_atom": 13.32, "magnetic_order": "none", "dimensions_of_bonding": 3, "is_polar": false, "nearest_neighbours_Å": {"Si–F": 1.69, "Ba–F": 2.9}, "neighbours": {"Ba": "12 F at 2.90 Å", "Si": "6 F at 1.69 Å [SiF₆ octahedron]", "F": "1 Si at 1.69 Å and 2 Ba at 2.90 Å"}, "shortest_distances_of_other_pairs_Å": {"Ba–Si": 3.77}, "lowest_mixture_of_other_formulas": [{"formula": "SiF4", "space_group": "I-43m", "share_of_atoms": 0.625, "formation_energy_eV_per_atom": -3.381, "structure_is_from": "the Materials Project"}, {"formula": "BaF2", "space_group": "Fm-3m", "share_of_atoms": 0.375, "formation_energy_eV_per_atom": -4.183, "structure_is_from": "the Materials Project"}], "energy_above_that_mixture_meV_per_atom": -119}, "measured": ["Measured: density 4.29 g/cm³ (294 K).", "Measured: formation enthalpy -2952 kJ/mol, or -3.824 eV/atom.", "Measured: formation enthalpy -705.6 kcal/mol (298 K).", "Measured: formation enthalpy -2894 kJ/mol, or -3.749 eV/atom (298 K).", "Measured: volume 13.08 Å³/atom (diffraction)."], "notes_on_the_results": {"notes": ["Through its 12 F, Ba shares edges with 6 Ba and 6 Si. Through its 6 F, Si shares edges with 6 Ba.", "The crystal lies 40 meV per atom above another structure of this formula, a measured one (COD 1530106) in space group R-3m too but with its atoms arranged differently. That structure has a formation energy of −3.841 eV per atom and 13.1 Å³ per atom, and is listed with 8 atoms in its primitive cell. On its own mesh of k-points, that structure's gap is 8.8 eV in r²SCAN.", "No moments survive from a start with parallel spins.", "The band gap is indirect, from the zone-boundary point k = (0, 0, 1.5) to Γ. The least direct gap lies at Γ. Here k is in the reciprocal axes of the conventional cell."]}, "run_times": {"relaxation_and_ground_state": ["The learned potential PET-MAD, first guess at the structure, which DFT may not use (8 atoms): 37 s on 4 vCPUs (AMD EPYC).", "r²SCAN single point, 2 runs (8 atoms): 9 s (108 k-points, spin-polarised) and 9 s (432 k-points) on 4 vCPUs (AMD EPYC).", "r²SCAN relaxation (8 atoms, 108 k-points, 4 steps): 10 s on 4 vCPUs (AMD EPYC).", "r²SCAN single point with band energies, 2 runs (8 atoms, 108 k-points): 7 s (bands at 17 k-points) and 10 s (bands at 66 k-points) on 4 vCPUs (AMD EPYC).", "Together these used 5.5 vCPU-minutes."]}}